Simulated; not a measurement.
{"formula": "Rb3Cu2FeCl9", "space_group": "C2/m", "property": "relaxed structure and formation energy", "method": {"name": "r²SCAN+U (U = 3 eV on Cu and 2.5 eV on Fe)", "program": "dft", "known_error": "On oxides, oxysalts and halides of mono- and divalent Cu in our tests, each left out of the fit of its elements' energies, it missed measured formation enthalpies by 0.02 eV per atom on average. Its competing phases and elements may have used any of our builds. Put on one zero, their energies agreed within 0.13 meV per atom in nine of ten, but about one magnetic run in fifty ended in another state."}, "notes": ["A learned potential took the relaxation's first steps, and DFT finished it. No distortion of lower symmetry was looked for, except any that an order of spins or orbitals brings, so the crystal may be unstable against one.", "The hull is built from a list of measured and predicted phases of these elements, in the same method. Most of those were relaxed by a learned potential and then loosely by DFT, which in a few left the potential's cell as it was.", "The energies of the metals with a U, and of O₂, F₂ and Cl₂, each have a shift that is fitted to measured formation enthalpies.", "A label such as Rb1 counts that element's sites, in the structure's order.", "The formation energy is relative to bcc Rb, Cu's fitted energy, Fe's fitted energy and Cl₂'s fitted energy.", "Our list of phases has no other structure of this formula, so none was compared.", "r²SCAN+U can choose the wrong magnetic order, or give one to a crystal that really has none."], "caution": "Some of these results are doubtful; see the notes after them.", "structure": {"cell": {"a": 12.521, "b": 6.799, "c": 8.613, "beta": 94.96}, "sites": [["Rb", "2a", 0, 0, 0], ["Rb", "4i", 0.3332, 0, 0.6714], ["Cu", "4i", 0.3429, 0, 0.1453], ["Fe", "2c", 0, 0, 0.5], ["Cl", "2b", 0, 0.5, 0], ["Cl", "4e", 0.25, 0.25, 0], ["Cl", "4i", 0.1465, 0, 0.3455], ["Cl", "8j", 0.0895, 0.2526, 0.6633]], "relaxed_in": "r²SCAN+U (U = 3 eV on Cu and 2.5 eV on Fe)", "before_relaxation": {"source": "a calculated one from the Alexandria database", "space_group": "P-3m1", "cell": {"a": 7, "c": 8.574}, "sites": [["Rb", "1a", 0, 0, 0], ["Rb", "2d", "1/3", "2/3", 0.3285], ["Cu", "2d", "1/3", "2/3", 0.845], ["Fe", "1b", 0, 0, 0.5], ["Cl", "3e", 0.5, 0, 0], ["Cl", "6i", 0.1638, 0.8362, 0.6626]]}}, "values": {"formation_energy_eV_per_atom": -1.447, "energy_above_hull_meV_per_atom": 18, "band_gap_eV": 0.0, "states_at_fermi_level_per_eV_per_atom": 0.09, "unenhanced_sommerfeld_coefficient_mJ_per_K2_per_mol_of_atoms": 0.21, "density_g_per_cm3": 3.45, "volume_Å3_per_atom": 24.35, "magnetic_order": "antiferromagnetic", "kind_of_order_is_decided_in_this_method": false, "net_moment_μB_per_formula_unit": 0.0, "dimensions_of_bonding": 3, "is_polar": false, "nearest_neighbours_Å": {"Cu–Cl": 2.36, "Fe–Cl": 2.36, "Rb–Cl": 3.36}, "neighbours": {"Rb1 and Rb2": "12 Cl at 3.36 to 3.63 Å [RbCl₁₂ cuboctahedron]", "Cu": "6 Cl (5 at 2.36 to 2.45 and 1 at 3.12 Å) [CuCl₆ octahedron, uneven bonds, angles 83 to 96°]", "Fe": "6 Cl (2 at 2.36 and 4 at 2.43 Å) [FeCl₆ octahedron]", "Cl1 and Cl2": "2 Cu at 2.36 to 2.42 Å (180° apart) and 4 Rb at 3.37 to 3.56 Å", "Cl3": "1 Fe at 2.36 Å, 1 Cu at 3.12 Å and 4 Rb (1 at 3.36, 2 at 3.41 and 1 at 3.49 Å)", "Cl4": "1 Fe at 2.43 Å, 1 Cu at 2.45 Å (Fe–Cl–Cu 171°) and 4 Rb (1 at 3.50, 1 at 3.54 and 2 at 3.63 Å)"}, "lowest_mixture_of_other_formulas": [{"formula": "RbCuCl3", "space_group": "I4/mcm", "share_of_atoms": 0.667, "formation_energy_eV_per_atom": -1.364, "structure_is_from": "the Materials Project"}, {"formula": "RbFeCl3", "space_group": "C2/c", "share_of_atoms": 0.333, "formation_energy_eV_per_atom": -1.667, "structure_is_from": "the Materials Project"}], "energy_above_that_mixture_meV_per_atom": 18}, "notes_on_the_results": {"notes": ["The states at the Fermi level are averaged over about 0.1 eV. Its bands overlap so little that this average may be what gives it most of them, so they and the Sommerfeld coefficient are only rough.", "The crystal's relaxation began in space group P-3m1 with 15 atoms in the primitive cell, and didn't keep that symmetry.", "Through its 6 Cl, Cu shares corners with 3 Cu (Cu–Cl–Cu 180°) and 3 Fe. Through its 6 Cl, Fe shares corners with 6 Cu. That count leaves out Rb.", "The magnetic order is undecided, since the states that were compared may fill their orbitals differently.", "Occupations of the d shells' natural orbitals, out of 1 for each spin, with U = 3 eV on Cu and 2.5 eV on Fe: Cu, majority 1.00 × 3, 0.99, 0.98 and minority 1.00 × 3, 0.98, 0.73; Fe, majority 1.00 × 3, 0.99 × 2 and minority 0.36, 0.35, 0.08 × 3.", "The electrons with a U may settle in several states, and this is the lowest that a search found in this cell.", "Any gap is under 0.05 eV, as the valence and conduction bands touch or nearly do.", "The crystal comes out as a metal with its U, which suits insulators: a U favours moments, and an order of charges or orbitals that would open a gap can be missed."]}, "run_times": {"relaxation_and_ground_state": ["The learned potential PET-OMat, first guess at the structure, which DFT may not use (15 atoms): 8 s on 4 vCPUs (Intel Xeon).", "r²SCAN+U single point, 18 runs (15 atoms): from 14 s to 2.2 min (both of those: 36 k-points, spin-polarised) on 4 vCPUs (Intel Xeon), summing to 16 min.", "r²SCAN+U single point, 39 runs (spin-polarised): from 11 s (15 atoms, 72 k-points, light settings) to 2.3 min (30 atoms, 144 k-points) on 16 vCPUs, summing to 22 min.", "r²SCAN+U search for the lowest filling of the orbitals, 3 runs (9 k-points, spin-polarised, light settings): from 57 s (30 atoms) to 84 s (15 atoms) on 4 vCPUs (Intel Xeon), summing to 3.4 min.", "r²SCAN+U relaxation, 6 runs (spin-polarised): from 35 s (15 atoms, 144 k-points, 5 steps) to 2.0 min (30 atoms, 60 k-points, 4 steps) on 16 vCPUs (Intel Xeon), summing to 7.4 min.", "r²SCAN+U single point (15 atoms, 100 k-points, light settings): 43 s on 4 vCPUs (Intel Xeon).", "r²SCAN+U single point, 2 runs (30 atoms, 72 k-points, spin-polarised, light settings): 1.7 to 2.0 min each on 16 vCPUs (Intel Xeon).", "r²SCAN+U single point with band energies, 3 runs (30 atoms, 144 k-points, spin-polarised): from 90 s (bands at 15 k-points) to 2.4 min (bands at 29 k-points) on 16 vCPUs (Intel Xeon), summing to 5.9 min.", "Together these used 12 vCPU-hours."]}}